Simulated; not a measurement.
{"formula": "Sm2O3", "space_group": "C2/m", "property": "the gap and the moments in HISS, a hybrid with two range separations", "method": {"name": "a middle-range hybrid, starting from the crystal as relaxed in r²SCAN", "program": "dft", "run_in": "HISS", "in_general": "HISS has exact exchange only at middle range (Lucero et al., 2012). Spin–orbit coupling and zero-point motion are left out. Allowing for those, in our tests it usually beat HSE06 in main-group semiconductors above 1.5 eV (tetrahedral ones mostly within 0.3), copper and silver halides, and wide-gap ionic crystals, though there it stays too narrow. Narrower gaps were too wide, and transition-metal oxides' by up to 3 eV. The DFT code gives the levels and the moments, and our own scripts find the band edges among them.", "caveats": ["The 4f electrons of Sm are held in the core, so these bands lack their levels, some of which may really lie inside a gap.", "The authors of HISS fitted its three parameters partly to the band gaps of a small set of solids, and this crystal may have been among them.", "Our PAW files hold the 4f electrons of Sm in the core, as those of a trivalent ion, so its 4f moments and levels are left out unless a method treats that shell by name."]}, "notes": ["The DFT code calculated the crystal as relaxed in r²SCAN, with no atom moved, in HISS, which has exact exchange only at middle range, on PBE: at most 36%, where two electrons are 0.8 Å apart, and none where they meet or are far apart.", "The 4f electrons of Sm are held in the core, so these bands lack their levels, some of which may really lie inside a gap."], "structure": {"cell": {"a": 14.233, "b": 3.614, "c": 8.856, "beta": 99.92}, "sites": [["Sm", "4i", 0.1348, 0, 0.4879], ["Sm", "4i", 0.1904, 0, 0.1377], ["Sm", "4i", 0.4663, 0, 0.188], ["O", "2a", 0, 0, 0], ["O", "4i", 0.027, 0, 0.6558], ["O", "4i", 0.2963, 0, 0.3744], ["O", "4i", 0.3248, 0, 0.0279], ["O", "4i", 0.3712, 0, 0.7155]], "relaxed_in": "r²SCAN", "starting_structure": "a measured one from the Crystallography Open Database"}, "values": {"band_gap_by_HISS_in_eV": 6.0, "excess_of_the_least_direct_gap_over_the_band_gap_by_HISS_in_eV": 0.14}, "notes_on_the_results": {"notes": ["Band gap (HISS): 6.00 eV, indirect, from Γ to the zone-boundary point k = (1, 0, 0). The least direct gap is 6.14 eV, at a point near k = (0.88, 0, −0.06). r²SCAN's own gap is 4.28 eV, and its least direct gap is 4.40 eV. Here k is in the reciprocal axes of the conventional cell."]}, "run_times": {"this_calculation": ["HISS single point with band energies (15 atoms, 25 k-points, bands at 8 k-points): 97 s on 16 vCPUs (AMD EPYC)."]}}